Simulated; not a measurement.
{"formula": "CsRb2InI4", "space_group": "P2/m", "property": "refractive index and optical absorption", "method": {"name": "r²SCAN+rVV10 by independent particles, moved to HSE06's gap, without excitons, local fields, phonons or spin–orbit coupling", "program": "dft", "known_error": "In our tests on 54 crystals with direct gaps over 1.2 eV, it missed the refractive index measured below the gap by 3% on average, while Abbe numbers were about a quarter too high, and absorption near the edge was often only half the measured."}, "notes": ["If p, d or f levels of I form a band edge, spin–orbit coupling mixes them, which can shrink the spread between polarisations.", "The onsets share the error of HSE06's gap. In our tests on 31 oxides and halides of Zn, Cd, Ga, In, Ge, Sn or Sb, HSE06's gap was nearly always narrower than the measured one, by 0.55 eV on average.", "Coordinates of k are in the reciprocal axes of the conventional cell.", "The remaining notes are on the crystal's structure and ground state.", "The gap of a halide in r²SCAN+rVV10 is typically 25 to 35% too narrow, by our tests."], "caution": "Some of these results are doubtful; see the notes after them.", "structure": {"cell": {"a": 8.964, "b": 5.161, "c": 8.942, "beta": 109.36}, "sites": [["Cs", "1a", 0, 0, 0], ["Rb", "1e", 0.5, 0.5, 0], ["Rb", "1g", 0.5, 0, 0.5], ["In", "1f", 0, 0.5, 0.5], ["I", "2m", 0.2453, 0, 0.7353], ["I", "2n", 0.2548, 0.5, 0.2662]], "relaxed_in": "r²SCAN+rVV10", "starting_structure": "a calculated one from the Alexandria database"}, "values": {"refractive_index_at_long_wavelengths": 1.87, "electronic_permittivity": 3.5, "refractive_index_at_589_nm": 1.95, "refractive_index_at_589_nm_by_polarisation": {"nearly perpendicular to the ab plane": 1.94, "along b": 1.95, "at 8° from a": 1.95}, "birefringence_at_long_wavelengths": 0.011, "birefringence_at_589_nm": 0.014, "abbe_number": 16, "onset_of_direct_absorption_at_1_per_μm_eV": 3.77, "onset_above_band_gap_eV": 0.06, "onset_of_direct_absorption_at_10_per_μm_eV": 4.15, "direct_absorption_at_589_nm_per_μm": 0, "efficiency_of_an_ideal_solar_cell_0.5_μm_thick_by_direct_absorption_percent": 0.3}, "ground_state": {"method": "r²SCAN+rVV10", "program": "dft", "energy_above_hull_meV_per_atom": 43, "magnetic_order": "none"}, "notes_on_the_results": {"notes": ["Every transition is moved up by 0.43 eV, which makes the least direct gap 3.75 eV, as in HSE06. The band gap in HSE06 is 3.71 eV, and without phonons nothing is absorbed between the two.", "The transition across r²SCAN+rVV10's least direct gap, at the zone-boundary point k = (0.5, 0, 0), is allowed: its Kane energy 2|p|²/m is 1.39 eV, as a mean over polarisations.", "Some polarisation reaches 1 per μm at 3.75 eV, and at 4.07 eV all of them do, a spread of 0.32 eV. The first polarisation lies at 53° from a and the last along b, 90° apart.", "Up to 11 eV, the mean ε₂, smoothed by 0.1 eV, has peaks of 5.8 at 5.6 eV and 4.0 at 8.1 eV.", "Spin–orbit coupling, which is left out, narrows the least direct gap by 0.11 eV, and may move the onsets by as much."]}, "run_times": {"this_property": ["HSE06 single point with band energies (8 atoms, 18 k-points, bands at 9 k-points): 26 s on 16 vCPUs (Intel Xeon).", "r²SCAN+rVV10 single point with independent-particle optics (8 atoms, 48 k-points, 118 bands, k·p interpolation between the k-points): 1.8 min on 4 vCPUs (Intel Xeon).", "r²SCAN+rVV10 single point with independent-particle optics (8 atoms, 48 k-points, 1 k-point for the optics, 24 empty bands): 53 s on 4 vCPUs (Intel Xeon).", "Together these used 18 vCPU-minutes."]}}